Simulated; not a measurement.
{"formula": "La2MnSnO6", "space_group": "R-3", "property": "orbital make-up of the electronic states", "method": {"name": "r²SCAN+U (U = 1.7 eV on Mn), with Löwdin's projections of the states", "program": "our DFT code", "known_error": "In our tests on eleven compounds of Cr to Ni, VASP's U, which acts on other orbitals than our DFT code's, gave the d states 1 to 9 points more of the valence edge, in one made the lowest empty state another band's, and moved the d states' centre up by up to 0.4 eV and the anion's p down by up to 0.6 in the five where those were compared, while another choice of orbitals often changes a share by 10 to 60% of itself."}, "notes": ["Our DFT code projects the states on free atoms' orbitals, made orthogonal by Löwdin's method, and our own script averages over energy, so counts and shares are approximate.", "A shell's centre is the mean energy of the middle 80% of its filled states, over all its element's atoms, and its marks are the means around their 10% and 90% points. Its count includes its share of the bonds, so a formally empty shell has one too.", "What a shell has below the lowest energy that is counted, as in the 2s bands of N, O and F, is left out, so its count can be short.", "Energies are from the valence-band top, and states are counted down to −12 eV, or −17 for Sn 5s. A shell may have gaps between its marks, so its centre is a mean and needn't be a level. Weight in a distant band can pull a mark far out, and the centre too.", "The U lowers the filled states of the shell that it acts on and raises the empty ones, so these figures depend on its size.", "The shares of the highest filled and the lowest empty state are means over any states that are degenerate with them. Those within 0.3 eV can differ, since a flatter band nearby can outweigh that state.", "The rest of the states lies in shells that aren't named, such as most elements' outer s, or in no orbital, as between the atoms. At the lowest empty state it is so large that the named shells are a poor description. Most metals' empty p shells aren't projected on, so their neighbours' counts and shares take in part of that weight.", "The d shell of La is wide enough to take in part of the neighbours' states, so its weight in the filled states can be too high.", "The f shell of La is empty in the free atom, so its count is mixed in from other states, and its weight in the filled states depends much on the projection.", "r²SCAN puts the empty f levels of La too low, so their share of the lowest empty states can be too high.", "These states are calculated without spin–orbit coupling, which would split Sn 5p.", "The remaining notes are on the crystal's structure and ground state.", "In our tests on oxides of divalent Mn or Ni, the gap in r²SCAN with a U was mostly too narrow, by up to 1.8 eV.", "r²SCAN+U can choose the wrong magnetic order, or give one to a crystal that really has none."], "values": {"filled_shells": {"La 5d": {"electrons_per_atom": 1.2, "centre_eV": -4.13, "lower_mark_eV": -6.0, "upper_mark_eV": -2.6}, "La 4f": {"electrons_per_atom": 0.2, "centre_eV": -3.36, "lower_mark_eV": -5.3, "upper_mark_eV": -2.1}, "Mn 3d": {"electrons_per_atom": 5.2, "centre_eV": -2.61, "lower_mark_eV": -5.1, "upper_mark_eV": -0.4}, "Sn 5s": {"electrons_per_atom": 0.6, "centre_eV": -7.99, "lower_mark_eV": -8.9, "upper_mark_eV": -5.6}, "Sn 5p": {"electrons_per_atom": 0.8, "centre_eV": -5.45, "lower_mark_eV": -6.2, "upper_mark_eV": -3.4}, "O 2p": {"electrons_per_atom": 5.0, "centre_eV": -3.71, "lower_mark_eV": -6.0, "upper_mark_eV": -2.3}}, "shares_within_0.3_eV_of_the_valence_band_top_percent": {"Mn 3d": 51, "O 2p": 41, "La 5d": 1, "La 4f": 1, "Sn 5p": 1, "the rest": 4}, "shares_within_0.3_eV_of_the_conduction_band_bottom_percent": {"La 4f": 21, "La 5d": 15, "Sn 5s": 14, "O 2p": 11, "Sn 5p": 1, "Mn 3d": 1, "the rest": 38}, "shares_of_the_highest_filled_state_percent": {"Mn 3d": 50, "O 2p": 45, "La 5d": 1, "La 4f": 1, "the rest": 3}, "shares_of_the_lowest_empty_state_percent": {"Sn 5s": 19, "O 2p": 13, "La 4f": 8, "the rest": 59}}, "structure": {"cell": {"a": 5.813, "c": 13.836}, "sites": [["La", "6c", 0, 0, 0.2534], ["Mn", "3a", 0, 0, 0], ["Sn", "3b", 0, 0, 0.5], ["O", "18f", 0.0141, 0.4136, 0.2507]], "relaxed_in": "r²SCAN+U (U = 1.7 eV on Mn)", "starting_structure": "a calculated one from the Alexandria database"}, "ground_state": {"method": "r²SCAN+U", "program": "our DFT code", "energy_above_hull_meV_per_atom": 20, "magnetic_order": "antiferromagnetic"}, "run_times": {"this_property": ["Our DFT code, r²SCAN+U single point with density of states (20 atoms, 75 k-points, 700-point k-mesh for the density of states, spin-polarised): 3.1 min on 16 vCPUs (AMD EPYC)."]}}